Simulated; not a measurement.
{"step": "CH3CH2CH2* → CH3CHCH2* + H*", "face": "CoSi₂(111)", "about": "Part of a network of reactions for the thermal atomic layer deposition of CoSi2 on itself. The slab was cut from the crystal at rev-vdW-DF2's lattice (a = 5.349 Å), and is 10.7 Å thick, with its lowest 50% of atoms held and Si outermost. In rev-vdW-DF2 it had the lowest surface energy of 18 endings of 9 low-index faces that aren't polar, each in its smallest cell, at chemical potentials midway between those of the film's equilibria with its two neighbouring solids. In rev-vdW-DF2's tests of this slab with Cl, CO and an adatom, a finer k-mesh than the energies' moved an energy of adsorption by up to 0.02 eV (1.6%), a wider cell (where the site was the same) by 0.01 eV (1.2%), and more held layers by 0.09 eV (7.5%), where the percentages are of those energies' mean size.", "method": "Plane-wave PAW DFT in our DFT code. rev-vdW-DF2 made the structures and vibrations, from starts that learned potentials proposed, and r²SCAN+rVV10, optB88-vdW and RPBE are single points on those structures. optB88-vdW is close kin to rev-vdW-DF2, so their agreement shows little, and RPBE has no dispersion, so it binds large fragments too weakly. A star marks what is adsorbed. Each fragment is alone in its cell on a clean face, where a film that grows is crowded and rough. Energies are electronic, with no zero-point energy unless they say so. The slab is Co36Si72, with its lowest 54 atoms held, in a cell of 1.12 nm² by 27.5 Å, with a dipole correction. Its k-mesh is 2×2 shifted for structures and 3×3 shifted for energies, which are extrapolated from a Gaussian smearing of 0.2 eV. Each energy had a search for lower electronic states. rev-vdW-DF2's also tested for a magnet, and the other methods have spin only where it found one. Wavenumbers are with the slab held still, so by the reduced mass the stretch of a bond to one of its atoms is too low, by up to about half where that atom is much the lighter. Reactants and products are each at their lowest found, and apart, from runs that aren't among those timed here. Atoms count as bonded within 1.22 times the sum of their covalent radii plus 0.1 Å, and hollows of different stacking aren't told apart.", "search": "The learned potential PET-MAD began 18 scans and 40 guesses with the bonds half made, and refined the lowest, which it also tried at 24 other places. Another learned potential climbed from 32 copies of the lowest tops. DFT tried 3 of the lowest paths, and a lower one may exist. Moves between sites and conformers are taken to be faster than the step. One calculator jumped between all these structures, which is the likely cause of any warning on its trajectory's energy.", "known_errors": ["Against 15 barriers of small molecules on Ru, Rh, Ir and NiAl, derived from measurements (three are those of functionals that match molecular beams, one of them RPBE), the mean absolute error was 0.41 eV (46% of the mean size) in rev-vdW-DF2, 0.50 (55%) in r²SCAN+rVV10, 0.35 (39%) in optB88-vdW and 0.16 (18%) in RPBE. On average rev-vdW-DF2 put the 7 from the gas 0.56 eV (77%) too low, the 5 splittings on the surface 0.29 eV (31%) too low and the 3 recombinations 0.28 eV (22%) too high. In rev-vdW-DF2, 29 differences between them of over 0.2 eV (0.87 on average) were 58% off, and 86% had the right sign. So rev-vdW-DF2 missed our pass mark (0.2 eV and 25%, with differences under 50% off and 85% right in sign). RPBE met it. Trends between faces are barely tested. No measured case had a halogen, a precursor or a large ligand, or was on Mo or a silicide.", "A random 162 steps were searched again on PET-MAD alone, about three times as hard and from another seed. In rev-vdW-DF2 its top was over 0.1 eV lower (about 14% of a typical barrier) in 24, and that much higher in 11. Only 10 of the lower ones were converged saddles that lead to the products, and those were at most 0.5 eV lower.", "As a test of the program alone, VASP made r²SCAN+rVV10 single points on the same structures for 1099 steps of smaller fragments without spin. Its barriers differed from our DFT code's by a mean 0.004 eV (0.6% of their mean size), and by at most 0.03."], "outcome": "The top is a saddle that was converged on DFT's forces, with a negative curvature along its mode. DFT relaxations from its two sides gave the structures before and after it. Those could stop at 0.05 eV/Å, so either may be a shelf and no true minimum.", "top_above_the_reactants_eV": {"rev-vdW-DF2": 1.14, "r²SCAN+rVV10": 1.14, "optB88-vdW": 1.22, "RPBE": 1.3, "range": "0.16 eV, 13% of their mean size (0.08 eV without RPBE)"}, "reaction_energy_eV": {"rev-vdW-DF2": 0.52, "r²SCAN+rVV10": 0.32, "optB88-vdW": 0.69, "RPBE": 0.82, "range": "0.50 eV, 85% of their mean size (0.37 eV without RPBE)", "signs": "agree"}, "rates": {"about": "By transition-state theory, at kT/h over the highest in free energy of the top and the two sides, with no tunnelling, diffusion or count of equivalent paths. Where two fragments meet, a constant is per site, and is to be multiplied by both coverages. The adsorbate's atoms vibrate harmonically on a rigid slab, with imaginary modes and those under 50 cm⁻¹ raised to that, which understates the entropy of what is loosely bound.", "°C": [200, 300, 400], "forward": {"rev-vdW-DF2_zero_point_change_to_the_top_eV": -0.19, "rev-vdW-DF2_prefactor_over_the_top_at_300_°C_per_s": "2.6e+12", "log10_rate_constant_per_s": {"rev-vdW-DF2": [2.2, 4.0, 5.3], "r²SCAN+rVV10": [2.2, 4.0, 5.3], "optB88-vdW": [1.3, 3.3, 4.7], "RPBE": [0.5, 2.7, 4.2], "range": [1.7, 1.3, 1.1], "range_without_RPBE": [0.9, 0.7, 0.6]}}, "backward": {"rev-vdW-DF2_zero_point_change_to_the_top_eV": -0.04, "rev-vdW-DF2_prefactor_over_the_top_at_300_°C_per_s": "3.3e+13", "log10_rate_constant_per_s": {"rev-vdW-DF2": [7.2, 8.3, 9.2], "r²SCAN+rVV10": [5.1, 6.6, 7.7], "optB88-vdW": [8.2, 9.2, 9.9], "RPBE": [8.7, 9.6, 10.2], "range": [3.6, 3.0, 2.5], "range_without_RPBE": [3.1, 2.6, 2.2]}}}, "in_rev-vdW-DF2": {"apart": {"CH3CH2CH2*": "C to 1 Si", "CH3CHCH2*": "C to 1 Co and 1 Si (×2)", "H*": "H to 1 Co and 1 Si"}, "along_the_path": {"before": {"eV_against_the_top_on_the_structures_mesh": -1.15, "parting_C4–H5_Å": 1.1, "bonded": "C to 1 Si"}, "top": {"eV_against_the_top_on_the_structures_mesh": 0.0, "parting_C4–H5_Å": 1.7, "bonded": "C to 1 Si; H to 1 Co"}, "after": {"eV_against_the_top_on_the_structures_mesh": -0.31, "parting_C4–H5_Å": 2.68, "bonded": "H to 1 Co and 1 Si"}}, "at_the_top": {"bonds_to_the_slab_Å": {"C1–Si(s)": [2.07], "H5–Co(s)": [1.58]}, "own_bonds_Å": {"C1–C4": 1.43, "C4–C7": 1.49}, "bader_charge_e": -0.36, "bader_charges_e": {"C1": -0.42, "C4": -0.03, "C7": 0.03}, "work_function_eV": {"clean": 5.15, "with_it": 4.29}, "d_band_centre_of_the_bonded_atoms_when_clean_eV": -1.26, "largest_move_of_a_slab_atom_Å": 0.13, "wavenumbers_cm-1": "353i 45 84 114 156 209 349 422 510 603 740 807 865 924 940 975 1140 1185 1327 1353 1407 1415 1428 1472 2908 2969 3014 3023 3038 3103", "structure_Å": "C1 0.00 0.00 2.15; H2 0.13 -1.05 2.40; H3 -1.01 0.37 2.31; C4 1.08 0.87 2.47; H5 1.78 1.22 0.96; H6 0.86 1.94 2.55; C7 2.34 0.37 3.09; H8 2.62 -0.62 2.69; H9 2.16 0.24 4.18; H10 3.18 1.06 2.97; Si(s) 0.20 0.15 0.09; Co(s) 2.15 1.29 -0.58"}}, "run_times": ["a search for a fragment's poses with the learned potential PET-MAD (118 atoms): 691 s on 16 vCPUs (AMD EPYC).", "a search for a step's saddles with the learned potential PET-MAD (118 atoms): 1,546 s on 16 vCPUs (AMD EPYC).", "rev-vdW-DF2 search for a saddle and its ends in our DFT code, with the learned potential PET-MAD choosing the steps, 2 runs (118 atoms): 543 to 875 s each on 16 vCPUs (AMD EPYC, Intel Xeon).", "rev-vdW-DF2 relaxation of a slab in our DFT code (108 atoms): 32 s on 16 vCPUs (AMD EPYC).", "rev-vdW-DF2 single point on a slab in our DFT code, with a search for lower electronic states, 3 runs (108 to 118 atoms): 19 to 418 s each on 16 vCPUs (AMD EPYC).", "r²SCAN+rVV10 single point on a slab in our DFT code, with a search for lower electronic states, 2 runs (108 to 118 atoms): 115 to 258 s each on 16 vCPUs (AMD EPYC).", "optB88-vdW single point on a slab in our DFT code, with a search for lower electronic states, 2 runs (108 to 118 atoms): 45 to 85 s each on 16 vCPUs (AMD EPYC).", "RPBE single point on a slab in our DFT code, with a search for lower electronic states, 2 runs (108 to 118 atoms): 34 to 46 s each on 16 vCPUs (AMD EPYC).", "searches for saddles and their ends with a learned potential, and not DFT (118 atoms): 15 s on one shared H100.", "rev-vdW-DF2 force constants of an adsorbate by finite differences in our DFT code, 2 runs (118 atoms): 462 to 612 s each on 16 vCPUs (AMD EPYC)."]}